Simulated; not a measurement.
{"formula": "CuAl", "space_group": "P2_12_12_1", "property": "orbital make-up of the electronic states", "method": {"name": "r²SCAN, with Löwdin's projections of the states", "program": "our DFT code", "known_error": "In our tests on 61 crystals, our DFT code and VASP agreed within 0.05 eV on a centre and 1 point on a share nine times in ten, but another choice of orbitals often changes a share by 10 to 60% of itself, and typically moves a centre by 0.1 eV, or by 0.3 for an early metal's d and 0.7 for a metal's p."}, "notes": ["Our DFT code projects the states on free atoms' orbitals, made orthogonal by Löwdin's method, and our own script averages over energy, so counts and shares are approximate.", "A shell's centre is the mean energy of the middle 80% of its filled states, over all its element's atoms, and its marks are the means around their 10% and 90% points. Its count includes its share of the bonds, so a formally empty shell has one too.", "Energies are from the Fermi level, and states are counted down to −12 eV, or −17 for Al 3p. A shell may have gaps between its marks, so its centre is a mean and needn't be a level. Weight in a distant band can pull a mark far out, and the centre too.", "Densities of states are of both spins, and are converged to about 5%, except beside narrow peaks and in dips. Those at the Fermi level are averaged over about 0.1 eV, so beside a steep edge they take in its tail."], "caution": "Some of these results are doubtful; see the notes after them.", "values": {"filled_shells": {"Cu 3d": {"electrons_per_atom": 9.7, "centre_eV": -4.15, "lower_mark_eV": -5.3, "upper_mark_eV": -3.0}, "Al 3p": {"electrons_per_atom": 2.5, "centre_eV": -4.6, "lower_mark_eV": -8.8, "upper_mark_eV": -1.0}}, "states_at_the_fermi_level_per_eV_per_atom": 0.25, "mean_states_per_eV_per_atom_in_ranges_from_the_fermi_level": {"−1.5 to 0 eV": 0.25, "−0.3 to 0 eV": 0.21, "0 to 0.3 eV": 0.22, "0 to 1.5 eV": 0.31}, "shares_at_the_fermi_level_percent": {"Al 3p": 42, "Cu 3d": 16, "the rest": 42}, "states_at_the_fermi_level_per_eV_per_atom_of_its_element": {"Cu 3d": 0.079, "Al 3p": 0.21}}, "structure": {"cell": {"a": 4.666, "b": 4.945, "c": 9.237}, "sites": [["Cu", "4a", 0.1756, 0.0016, 0.3209], ["Cu", "4a", 0.1835, 0.3146, 0.5582], ["Al", "4a", 0.1562, 0.1783, 0.0624], ["Al", "4a", 0.1629, 0.5123, 0.8043]], "relaxed_in": "r²SCAN", "starting_structure": "a calculated one from the Alexandria database"}, "ground_state": {"method": "r²SCAN", "program": "our DFT code", "energy_above_hull_meV_per_atom": 95, "magnetic_order": "none"}, "notes_on_the_results": {"notes": ["Within 1.5 eV of the Fermi level the density of states, per eV and atom and averaged over about 0.1 eV, is highest (0.39) at +1.05 eV. Within 1.5 eV of the Fermi level it is lowest (0.19) at −0.30 eV.", "The rest of the states lies in shells that aren't named, such as most elements' outer s, or in no orbital, as between the atoms. At the Fermi level it is so large that the named shells are a poor description. Most metals' empty p shells aren't projected on, so their neighbours' counts and shares take in part of that weight.", "The remaining notes are on the crystal's structure and ground state.", "The crystal lies 95 meV per atom above another structure of this formula, a measured one (COD 9017528) in space group C2/m."]}, "run_times": {"this_property": ["Our DFT code, r²SCAN single point with density of states (16 atoms, 224 k-points, 1,274-point k-mesh for the density of states): 58 s on 16 vCPUs (AMD EPYC)."]}}